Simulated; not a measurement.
{"formula": "MgRuCuGa", "space_group": "F-43m", "property": "Bader charges", "method": {"name": "r²SCAN, with Bader's analysis of the density", "program": "our DFT code", "known_error": "In our tests on over 100 crystals, our DFT code's and VASP's mean charges of an element differed by 0.01 e in the median, and by about 0.3 e at most, in perchlorates, where our DFT code's match a calculation with all the electrons."}, "notes": ["A Bader charge is not an oxidation state: in a salt it's usually smaller, and in an alloy it also counts how the atoms share the space.", "Our own script averages the atoms' charges, and gives any maximum of the density on a bond between two like atoms of a non-metal or metalloid to those atoms.", "Electrons between the atoms, as in an electride, count as an atom's unless the density has a maximum there."], "values": {"mean_charges_e": {"Mg": 1.59, "Ru": -1.28, "Cu": -0.43, "Ga": 0.12}, "mean_basin_volumes_Å3": {"Mg": 5.0, "Ru": 21.4, "Cu": 14.8, "Ga": 13.9}}, "structure": {"cell": {"a": 6.039}, "sites": [["Mg", "4a", 0, 0, 0], ["Ru", "4c", 0.25, 0.25, 0.25], ["Cu", "4d", 0.75, 0.75, 0.75], ["Ga", "4b", 0.5, 0.5, 0.5]], "relaxed_in": "r²SCAN", "starting_structure": "a calculated one from the Open Quantum Materials Database"}, "ground_state": {"method": "r²SCAN", "program": "our DFT code", "energy_above_hull_meV_per_atom": 102, "magnetic_order": "none"}, "run_times": {"this_property": ["Our DFT code, r²SCAN single point with Bader charges (4 atoms, 16×16×16 k-mesh): 27 s on 4 vCPUs (Intel Xeon)."]}}